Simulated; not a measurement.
{"formula": "Bi2CmO4At", "space_group": "P4/mmm", "property": "band gap", "method": {"name": "HSE06, without phonons or spin–orbit coupling", "program": "dft", "known_error": "We have no test on such magnets, and in our tests on four magnetic dioxides of actinides HSE06 missed the measured gap by 0.3 eV on average."}, "notes": ["Whether the gap is direct is judged in the zone of the magnetic cell, which is twice as large as the crystal's primitive cell and folds its bands.", "Spin–orbit coupling, which is left out, may narrow or close this gap.", "In our tests on 266 insulators with bismuth, it took 0.45 eV off the gap in the median, and up to 1.7.", "HSE06 with spin–orbit coupling isn't set up here for magnets.", "The remaining notes are on the crystal's structure and ground state.", "Nearly all the compounds of At and Cm from which the hull is built are copies of like elements' compounds, so a missing competing phase is likelier than usual.", "Spin–orbit coupling, left out unless a result names it, is strong in At. In our r²SCAN tests it raised four astatides' formation energies by 0.2 eV per At atom, lowered KAtF₄'s by as much, and narrowed the astatides' gaps by up to 0.9 eV.", "The ground state's two gaps alone don't show whether spin–orbit coupling has inverted the bands.", "r²SCAN can choose the wrong magnetic order, or give one to a crystal that really has none."], "values": {"band_gap_eV": 1.17, "gap_type": "indirect", "least_direct_gap_eV": 1.75, "band_gap_with_spin_orbit_eV": null}, "structure": {"cell": {"a": 3.979, "c": 9.904}, "sites": [["Bi", "2g", 0, 0, 0.2533], ["Cm", "1c", 0.5, 0.5, 0], ["O", "4i", 0, 0.5, 0.146], ["At", "1d", 0.5, 0.5, 0.5]], "relaxed_in": "r²SCAN", "starting_structure": "a guess, made by putting other elements into another crystal's structure, with its cell estimated from like compounds, by learned potentials and a fit to DFT's volumes"}, "ground_state": {"method": "r²SCAN", "program": "dft", "energy_above_hull_meV_per_atom": 0, "band_gap_eV": 0.83, "band_gap_with_spin_orbit_eV": 0.31, "magnetic_order": "antiferromagnetic"}, "run_times": {"this_property": ["HSE06 single point with band energies (16 atoms, 32 k-points, bands at 3 k-points, spin-polarised): 6.3 min on 16 vCPUs (Intel Xeon).", "PBEsol+U single point (16 atoms, 9 k-points, spin-polarised): 10 s on 4 vCPUs (Intel Xeon).", "HSE06 single point (16 atoms, 32 k-points, spin-polarised): 2.2 min on 16 vCPUs (Intel Xeon).", "Together these used 2.3 vCPU-hours."]}}